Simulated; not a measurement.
{"material": "amorphous Mo₃₈Si₃₁W₁₈Ni₁₃", "nominal_atomic_percent": {"Mo": 38.0, "Ni": 13.0, "Si": 31.0, "W": 18.0}, "how_its_cells_were_made": "The learned potential PET-MAD-S 1.6 cooled 6 melts of about 100 atoms (starting temperature 2500 to 2900 K) at 27 to 32 K/ps, with its pressure corrected to DFT's, to 45% of their starting temperature, and then to 300 K in a few ps. VASP, in r²SCAN at one k-point, without spin, then relaxed each glass's atoms and volume at 0 K. So fast a quench leaves more disorder than a real glass has, and the composition may really crystallise or unmix.", "cell": "Number 2 of 6. One cell's values scatter about the glass's.", "atoms_in_the_cell": {"Mo": 38, "Ni": 13, "Si": 31, "W": 18}, "structure": {"method": "A learned potential's quench, relaxed in r²SCAN by VASP.", "cubic_cell_side_angstrom": 11.247, "positions_angstrom": {"Mo": [[9.31, 5.4, 8.67], [6.12, 6.68, 4.2], [0.15, 5.65, 6.74], [10.9, 3.13, 1.38], [6.06, 1.61, 4.54], [2.1, 10.96, 11.06], [8.6, 8.52, 4.78], [4.71, 7.65, 1.98], [9.0, 1.81, 3.57], [1.48, 2.97, 10.33], [6.43, 2.53, 1.16], [7.38, 8.09, 1.02], [5.09, 8.4, 8.2], [3.04, 1.76, 3.51], [8.55, 5.56, 5.66], [7.37, 8.87, 9.69], [7.12, 4.09, 3.84], [4.65, 0.57, 1.71], [2.0, 11.06, 5.02], [8.68, 0.14, 9.08], [5.88, 11.08, 8.87], [10.26, 4.11, 4.22], [8.94, 1.4, 0.75], [9.01, 10.2, 2.44], [7.18, 6.19, 9.86], [4.58, 10.83, 6.62], [0.16, 0.19, 2.1], [4.87, 5.33, 8.23], [5.43, 4.07, 10.52], [0.8, 2.62, 5.97], [6.16, 9.62, 2.9], [4.05, 4.06, 5.12], [6.58, 5.47, 1.31], [1.69, 7.16, 2.4], [10.66, 6.8, 4.43], [2.41, 1.24, 8.16], [9.88, 7.9, 1.98], [6.98, 7.0, 7.11]], "Ni": [[1.82, 7.23, 5.26], [0.15, 7.14, 0.01], [2.92, 5.32, 9.92], [0.26, 10.94, 9.04], [3.76, 2.91, 0.99], [11.12, 7.19, 8.75], [9.34, 5.62, 0.48], [9.84, 9.13, 8.72], [8.07, 3.82, 10.72], [8.93, 2.69, 8.68], [7.73, 3.0, 6.23], [7.19, 9.77, 7.08], [9.6, 1.33, 6.78]], "Si": [[0.75, 5.16, 9.12], [3.55, 6.05, 3.66], [10.94, 5.56, 2.18], [9.88, 3.65, 6.79], [11.18, 2.0, 8.47], [4.39, 11.0, 4.11], [10.3, 3.71, 10.24], [9.5, 7.49, 7.03], [6.97, 1.93, 9.95], [7.14, 0.63, 2.5], [0.7, 9.14, 1.12], [8.57, 3.83, 1.83], [7.2, 0.87, 6.88], [7.77, 10.93, 4.7], [5.95, 8.78, 5.52], [0.45, 2.08, 3.61], [1.87, 1.78, 1.29], [8.35, 6.3, 3.14], [7.14, 4.1, 8.38], [1.41, 5.3, 0.41], [1.58, 4.98, 4.91], [0.43, 0.2, 6.89], [3.6, 3.22, 9.17], [11.13, 1.05, 10.89], [4.82, 3.62, 2.82], [3.43, 1.78, 5.99], [9.35, 10.21, 6.82], [0.92, 8.91, 9.61], [6.19, 4.71, 6.13], [2.82, 9.01, 6.56], [9.34, 7.5, 10.41]], "W": [[3.83, 5.42, 1.08], [10.38, 11.14, 4.72], [5.31, 2.41, 7.54], [1.98, 4.13, 2.65], [3.21, 10.05, 8.91], [0.27, 8.88, 6.56], [9.86, 9.98, 11.12], [2.87, 9.98, 2.2], [2.67, 7.92, 11.19], [2.43, 4.31, 7.32], [4.78, 9.61, 11.2], [4.41, 1.25, 10.44], [4.24, 6.71, 6.16], [2.44, 7.16, 8.21], [7.04, 10.93, 0.19], [4.91, 7.01, 10.42], [0.48, 9.1, 3.76], [3.68, 8.59, 4.26]]}}, "density": {"method": "The volume that VASP's r²SCAN gave after the learned potential's quench.", "known_error": "Against 31 measured amorphous metals it was 3% high on average, and its root-mean-square error in a change was 9%.", "g_per_cm3": 10.0}, "resistivity": {"method": "Calculated by the Kubo–Greenwood formula, in r²SCAN without spin, by our plane-wave PAW DFT code, at 500 eV on a shifted 3×3×3 mesh. The formula's delta function is broadened to a half-width of 0.1 eV at 1/e of its height. The conductivity is averaged over the axes. The structure is VASP's relaxed one, with no thermal motion, so the temperature enters only by the Fermi function. Spin–orbit coupling, localisation beyond the cell, and a real sample's impurities, voids and surfaces are left out.", "known_error": "It narrowly missed our bar on 93 measured amorphous metals with under 40% of Mn, Fe and Co. It was about 10% low on average, and the root-mean-square error of the logarithm was 26% (32% among films), against 53% for one constant. By a split made afterwards, the 71 that are based on transition metals give 21% against 28%, with 83% of clearly different pairs in the right order, where our bar is 85%. All ten that measure over 300 µΩ cm came out at 0.4 to 0.7 of that. Only one of the 93 held nitrogen, and none was a boride or phosphide of an early transition metal.", "cautions": ["Some of these results are doubtful; see the notes after them."], "at_300_k_microohm_cm": 187.0, "at_other_broadenings_microohm_cm": {"0.05 eV": 204.0, "0.2 eV": 177.0, "0.4 eV": 164.0}, "notes_on_the_results": {"cautions": ["In this cell, the program found no broadening at which the conductivity is level at 300 K.", "Among the checked alloys that were calculated at 100 to 200 µΩ cm, one constant did as well as this method (22%), so a small difference from another such alloy may not be real."]}}, "density_of_states": {"method": "Our sums over the same levels, in r²SCAN without spin, by our plane-wave PAW DFT code, each broadened by exp(−x²/s²) with s = 0.15 eV, and counting both spins.", "known_error": "It wasn't checked against measurements. A measured Sommerfeld coefficient is larger than the bare one, by the electrons' coupling to vibrations and spins.", "at_the_fermi_level_per_ev_and_atom": 0.56}, "run_times": ["r²SCAN ground state and Kubo–Greenwood sums in our DFT code (100 atoms): 164 s on 16 vCPUs (AMD EPYC)."]}